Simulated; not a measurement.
{"formula": "Sr2NdBiO6", "space_group": "P2_1/c", "property": "Bader charges", "method": {"name": "r²SCAN, with Bader's analysis of the density", "program": "our DFT code", "known_error": "In our tests on ten compounds of lanthanides with 4f in the core, our DFT code's charge on the lanthanide was 0.03 to 0.08 e higher than VASP's, and no other element's differed by more."}, "notes": ["A Bader charge is not an oxidation state: in a salt it's usually smaller, and in an alloy it also counts how the atoms share the space.", "Our own script averages the atoms' charges, and gives any maximum of the density on a bond between two like atoms of a non-metal or metalloid to those atoms.", "The values leave out spin–orbit coupling.", "The remaining notes are on the crystal's structure and ground state.", "Nd is calculated as trivalent, with its 4f electrons held in the core, so their moment and levels are left out. Its PAW file is pslibrary's, regenerated with an added f projector that was set by agreement with VASP.", "The gap in r²SCAN is usually too narrow, but the 4f levels that are left out, above all Pr's and Tb's, can really lie inside a wide gap, and make the real one narrower still.", "The ground state's values with spin–orbit coupling are our DFT code's without it, plus the changes that VASP finds in r²SCAN, since our DFT code can't add it with our PAW files that hold 4f electrons in the core."], "caution": "The crystal's structure or ground state is in some doubt; see the notes after the results.", "values": {"mean_charges_e": {"Sr": 1.62, "Nd": 2.18, "Bi": 2.58, "O": -1.33}, "mean_basin_volumes_Å3": {"Sr": 17.2, "Nd": 16.4, "Bi": 12.5, "O": 15.5}}, "structure": {"cell": {"a": 5.962, "b": 6.133, "c": 10.38, "beta": 124.77}, "sites": [["Sr", "4e", 0.263, 0.048, 0.7495], ["Nd", "2a", 0, 0, 0], ["Bi", "2d", 0.5, 0, 0.5], ["O", "4e", 0.1618, 0.0416, 0.2649], ["O", "4e", 0.2677, 0.6911, 0.0518], ["O", "4e", 0.3722, 0.217, 0.0583]], "relaxed_in": "r²SCAN", "starting_structure": "a measured one from the Crystallography Open Database"}, "ground_state": {"method": "r²SCAN", "program": "our DFT code", "energy_above_hull_meV_per_atom": 0, "magnetic_order_without_4f_moments": "none"}, "notes_on_the_results": {"notes": ["The remaining notes are on the crystal's structure and ground state.", "Learned potentials relaxed some other structures of this formula and put them higher, and DFT didn't calculate them, so one may still be lower."]}, "run_times": {"this_property": ["Our DFT code, r²SCAN single point with Bader charges (20 atoms, 120 k-points): 13 s on 16 vCPUs (AMD EPYC)."]}}